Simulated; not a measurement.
{"formula": "MoO3", "space_group": "Pna2_1", "property": "point defect", "of": {"defect": "interstitial Cu"}, "method": {"name": "HSE06 supercell at one k-point, with the atoms held where r²SCAN left them after a search in PBEsol, and corrected for its size", "program": "VASP 6.6.1, with our DFT code for the band gap and the permittivities, and pydefect 0.10.1 for the correction", "known_error": "This sort of defect wasn't checked systematically, but donors' levels deeper than 0.1 eV were 0.3 eV from measured ones on average, and anion vacancies' 0.5 eV."}, "notes": ["Charges from +3 to −1 were calculated, in a supercell of 64 atoms whose images lie 10.6 Å apart. There, at one mean-value k-point, away from Γ, VASP relaxed 14 defect structures with PBEsol, and then, with r²SCAN, the best at each charge that the defect held. A relaxation stops, often at its first step in the second functional, once it is predicted to gain under 4 meV more in the first or 8 meV in the second, and that gain is counted. One that runs out of steps may have up to 50 meV left. The size correction (after Kumagai and Oba) uses a static permittivity of 10 to 125 by axis.", "Where Cu has a partly filled d or f shell, its levels are less sure, since its structures and spins are r²SCAN's, and a hybrid too can misplace such a shell.", "In such a compound of Mo, HSE06's gap may be too wide as well as too narrow, and the levels' depths err with it.", "The remaining notes are on the crystal's structure and ground state.", "The gap in r²SCAN is typically 20 to 30% too narrow, by our tests."], "caution": "Some of these results are doubtful; see the notes after them.", "values": {"host_band_gap_eV": 3.08, "stable_charges": [3, 2, 1, 0], "further_charges_may_be_stable": true, "transition_levels": [{"charges": "+3/+2", "above_valence_band_eV": 0.97, "below_conduction_band_eV": 2.11}, {"charges": "+2/+1", "above_valence_band_eV": 2.67, "below_conduction_band_eV": 0.4}, {"charges": "+1/0", "above_valence_band_eV": null, "below_conduction_band_eV": null}]}, "structure": {"cell": {"a": 5.587, "b": 5.423, "c": 7.164}, "sites": [["Mo", "4a", 0.0834, 0.006, 0], ["O", "4a", 0.0083, 0.9309, 0.2479], ["O", "4a", 0.1987, 0.2867, 0.4594], ["O", "4a", 0.2512, 0.7711, 0.5362]], "relaxed_in": "r²SCAN", "starting_structure": "a calculated one from the Alexandria database"}, "ground_state": {"method": "r²SCAN", "program": "our DFT code", "energy_above_hull_meV_per_atom": 0, "magnetic_order": "none"}, "notes_on_the_results": {"notes": ["VASP then ran HSE06 on three of the defect's structures and on the perfect cell, with the atoms held. Those are the states that were stable in r²SCAN or might become so, and the hybrid hasn't tested any other charge. The valence-band top is the perfect cell's highest level, moved by r²SCAN's step from its k-point to the true top, and the gap of 3.1 eV is HSE06's by our DFT code.", "As the Fermi level rises through the gap, the defect's charge goes from +3 to +2, then +1, then 0. (+3/+2) lies 0.97 eV above the valence-band top and 2.11 eV below the conduction-band bottom. (+2/+1) lies 2.67 eV above the valence-band top and 0.40 eV below the conduction-band bottom. (+1/0) isn't settled: at a charge of 0, its electron might trap itself in so polar a crystal, and no distortion that would trap it was calculated. It isn't known whether the defect can turn negative.", "Counting from the valence-band top, the study from r²SCAN's energies, in the same gap, has (+3/+2) at 1.40 eV; (+2/+1) at 2.39 eV; (+1/0) not settled.", "At a charge of +1, it has 4 O at 2.01 to 2.23 Å. At a charge of +2, with one unpaired electron and 73% of the atoms' spin on one Cu, it has 4 O at 1.90 to 2.03 Å, and 6 O atoms have moved 0.6 to 0.7 Å off their sites. At a charge of +3, it has 4 O at 1.79 to 1.83 Å.", "At a charge of +3, HSE06 leaves a force of 1.0 eV/Å, net of any in the perfect cell, on an atom, so that state might gain up to some tenths of an eV by relaxing.", "No charge more positive than +3 was calculated, though it may reach one, so a level may be missing. Each charge's spin was chosen in PBEsol, at a k-point that splits degenerate levels, so a higher one may be the true one. Only its likeliest places were calculated, so a lower one may have been missed. Only the nearest neighbours are listed, so longer bonds may be left out."]}, "run_times": {"this_property": ["Our DFT code, r²SCAN single point (16 atoms, 48 k-points): 8 s on 4 vCPUs (AMD EPYC).", "Our DFT code, HSE06 single point with band energies (16 atoms, 54 k-points, bands at 3 k-points): 83 s on 16 vCPUs (AMD EPYC).", "Our DFT code, r²SCAN single point with band energies (16 atoms, 96 k-points, bands at 4 k-points): 16 s on 4 vCPUs (AMD EPYC).", "Our DFT code, r²SCAN DFPT Γ-point phonons, permittivity and Born charges with their ground state (16 atoms, 72 k-points, further k-points of its own for the field's response): 51 s on 16 vCPUs (AMD EPYC).", "Our DFT code, r²SCAN DFPT Γ-point phonons with their ground state (16 atoms, 280 k-points): 91 s on 16 vCPUs (AMD EPYC).", "pydefect, finite-size charge corrections, 19 runs: 2 to 3 s each on 4 vCPUs (AMD EPYC), summing to 52 s.", "Its runs, timed or not, include those on the perfect crystal, and the semilocal search for the defect's structures."]}}